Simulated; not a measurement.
{"material": "PtSi on 4H-SiC(0001)", "family": "contacts to silicon carbide", "design": {"semiconductor": "4H-SiC", "face": "(0001)", "contact": "PtSi"}, "name": "PtSi on 4H-SiC(0001)", "semiconductor": "4H-SiC", "semiconductor_face": "(0001)", "contact": "PtSi", "contact_structure": "MnP type", "contact_space_group": "Pnma", "spin": "none, so any magnetic order is left out", "terminating_element": null, "segregated_element": null, "method": "Periodic cells of alternating semiconductor and contact, each with two interfaces and its own orientation of the contact, which takes the strain. The learned potential PET-MAD chose each cell's endings and arrangement. Our DFT code then relaxed all but the semiconductor's middle in r²SCAN (PAW, 480 eV). A barrier joins r²SCAN's Fermi level to the bulk's HSE06 band edges through the electrostatic potential in that middle, with spin–orbit coupling in the valence edge. It is the named face's, and the interface energy is the mean of that face's and the opposite one's. The interface energy is against the bulk semiconductor and the strained contact, whose strain energy is the learned potential's, at the chemical potentials given, and against the pure element for any added atoms. A relaxation has settled once its forces are under 0.12 eV/Å and the next step promises under 0.03 eV, or once they are under 0.35 eV/Å and two steps have gained under 0.03 eV.", "check_against_measurements": {"summary": "This method failed its comparison with measurements on such contacts. Against 8 published barriers of cleanly laid or reacted contacts on bare 6H-SiC, it was 0.39 eV off (root mean square), and 0.18 eV too high on average. Seven more, on oxygen-covered 3C-SiC, were 0.71 eV too low. Over all 15, the difference between two contacts was 0.51 eV off, which is worse than the 0.41 eV of predicting none, and had the right sign in only 12 of 23 pairs that differ by 0.2 eV or more. Most compounds, and interface energies, are unchecked. The calculated gaps are 0.11 to 0.14 eV under the measured ones in Hara's thesis (Kyoto University). So these values are this method's, and aren't known to be a real contact's.", "properties": {}}, "notes": ["on this polar face the barrier is rough, as the potential's slope in the semiconductor's middle is followed in a straight line to the face", "every interface is clean and at 0 K; the search lets the outer 3 to 4 Å of each crystal mix, which for a reactive metal can take up most or all of the contact, as that may be only 11 Å thick", "the search is short and can miss the lowest arrangement, and the barriers have no image lowering or band bending", "the k-mesh is shifted to leave out the zone's centre, so states at a band's very edge aren't sampled; a negative barrier means that the Fermi level lies in the band, and its size is rough", "VASP supplied the band edges' small steps from the k-mesh to the true extrema, and the spin–orbit shift", "the cells aren't all stoichiometric, so the interface energy can hang on the chemical potentials, which are in the middle of any range that the two crystals allow; in some pairs it moves by more than 1 J/m² over that range", "the search could add or remove outer atoms, so the element that meets the contact needn't be the one that usually ends this face"], "electron_barrier_eV": 1.73, "hole_barrier_eV": 1.4, "hse06_band_gap_eV": 3.14, "interface_energy_J_per_m2": 1.3, "values_are": "means over the cells", "cells_without_a_result": 0, "barrier_standard_error_eV": 0.19, "barrier_standard_error_is": "from the 0.27 eV by which such a contact's cells usually scatter", "chemical_potentials_against_the_elements_eV": {"Si": -0.36, "C": -0.36, "Pt": -1.03}, "cells": [{"contact_face": "(010)", "contact_strains_percent": [3.4, -5.1], "area_angstrom2": 32.8, "formula": "C36Pt14Si50", "electron_barrier_eV": 1.56, "hole_barrier_eV": 1.57, "interface_energy_J_per_m2": 1.05, "rough_electron_barrier_at_the_opposite_face_eV": 2.12, "k_mesh": [6, 4, 1], "largest_force_eV_per_angstrom": 0.08, "relaxation_settled": true, "thickest_mixed_layer_angstrom": 0.0, "contact_atoms": 28, "contact_atoms_over_3.6_angstrom_from_the_semiconductors": 20, "structure_from_the_learned_potential": {"lattice_angstrom": [[0.0, 5.327, 0.0], [-6.152, 0.0, 0.0], [-1.522, -0.801, 35.833]], "species": ["Si", "Si", "Pt", "Pt", "Pt", "Pt", "Si", "Si", "C", "C", "C", "C", "Si", "Si", "Si", "Si", "C", "C", "C", "C", "Si", "Si", "Si", "Si", "C", "C", "C", "C", "Si", "Si", "Si", "Si", "C", "C", "C", "C", "Si", "Si", "Si", "Si", "C", "C", "C", "C", "Si", "Si", "Si", "Si", "C", "C", "C", "C", "Si", "Si", "Si", "Si", "C", "C", "C", "C", "Si", "Si", "Si", "Si", "C", "C", "C", "C", "Si", "Si", "Si", "Si", "C", "C", "C", "C", "Si", "Si", "Si", "Si", "Si", "Si", "Pt", "Pt", "Pt", "Pt", "Si", "Si", "Pt", "Si", "Si", "Pt", "Pt", "Si", "Si", "Pt", "Pt", "Si", "Si", "Pt"], "cartesian_positions_angstrom": [[-2.826, 1.121, -14.118], [-4.869, 3.785, -14.118], [-0.978, 4.692, -13.983], [-0.569, 2.029, -13.991], [-3.469, 4.858, -12.477], [-4.23, 2.195, -12.477], [-5.754, 0.33, -12.21], [-1.943, 2.994, -12.211], [-6.151, 0.024, -10.401], [-1.542, 2.688, -10.403], [-3.073, 5.307, -10.344], [-4.619, 2.643, -10.342], [-4.597, 4.421, -9.785], [-3.094, 1.757, -9.784], [-6.149, 1.803, -9.78], [-1.542, 4.466, -9.78], [-1.528, 4.44, -7.877], [-0.011, 1.776, -7.877], [-3.069, 1.77, -7.873], [-4.622, 4.434, -7.873], [-4.615, 0.886, -7.256], [-3.075, 3.55, -7.256], [-1.539, 0.886, -7.243], [-6.151, 3.549, -7.243], [-6.152, 3.549, -5.345], [-1.537, 0.886, -5.345], [-3.075, 3.553, -5.353], [-4.614, 0.889, -5.352], [-4.613, 4.44, -4.73], [-6.151, 1.774, -4.727], [-1.538, 4.438, -4.727], [-3.076, 1.776, -4.73], [-4.614, 4.44, -2.836], [-6.152, 1.776, -2.836], [-1.538, 4.44, -2.836], [-3.076, 1.776, -2.836], [-3.076, 5.327, -2.205], [-4.614, 2.664, -2.205], [0.0, 0.0, -2.205], [-1.538, 2.664, -2.205], [-3.076, 5.327, -0.312], [-4.614, 2.664, -0.312], [0.0, 0.0, -0.312], [-1.538, 2.664, -0.312], [-4.614, 4.44, 0.312], [-6.152, 1.776, 0.312], [-1.538, 4.44, 0.312], [-3.076, 1.776, 0.312], [-4.614, 4.44, 2.199], [-6.152, 1.776, 2.199], [-1.538, 4.44, 2.199], [-3.076, 1.776, 2.199], [-6.152, 3.552, 2.83], [-1.538, 0.888, 2.83], [-3.076, 3.552, 2.83], [-4.614, 0.888, 2.83], [-6.153, 3.555, 4.726], [-1.538, 0.887, 4.727], [-3.075, 3.551, 4.727], [-4.612, 0.891, 4.726], [-4.612, 4.442, 5.345], [-6.152, 1.778, 5.345], [-1.541, 4.439, 5.354], [-3.072, 1.775, 5.354], [-6.152, 1.78, 7.231], [-4.612, 4.443, 7.231], [-1.544, 4.439, 7.25], [-3.069, 1.776, 7.25], [-6.149, 5.331, 7.858], [-4.616, 2.667, 7.858], [-1.527, 2.663, 7.882], [-3.086, 5.327, 7.882], [-6.153, 5.327, 9.732], [-4.614, 2.664, 9.732], [-1.516, 2.667, 9.806], [-3.1, 5.331, 9.805], [-1.54, 4.466, 10.38], [-3.075, 1.802, 10.379], [-4.645, 4.418, 10.44], [-6.121, 1.754, 10.44], [-1.141, 4.885, 12.664], [-3.464, 2.222, 12.663], [-5.764, 1.406, 12.809], [-4.993, 4.071, 12.81], [-2.021, 1.267, 14.439], [-2.584, 3.931, 14.45], [-0.304, 3.023, 14.454], [-4.297, 0.36, 14.455], [-5.7, 1.296, 16.268], [-3.336, 2.252, 16.273], [-1.264, 4.915, 16.275], [-5.054, 3.96, 16.277], [-2.003, 1.268, 18.104], [-4.323, 0.312, 18.08], [-0.273, 2.973, 18.083], [-2.592, 3.933, 18.119], [-5.704, 1.291, 19.872], [-3.328, 2.246, 19.958], [-1.263, 4.911, 19.961], [-5.039, 3.955, 19.874]]}, "structure_relaxed_in_r2scan": {"lattice_angstrom": [[0.0, 5.327, 0.0], [-6.152, 0.0, 0.0], [-1.537, -0.742, 35.806]], "species": ["Si", "Si", "Pt", "Pt", "Pt", "Pt", "Si", "Si", "C", "C", "C", "C", "Si", "Si", "Si", "Si", "C", "C", "C", "C", "Si", "Si", "Si", "Si", "C", "C", "C", "C", "Si", "Si", "Si", "Si", "C", "C", "C", "C", "Si", "Si", "Si", "Si", "C", "C", "C", "C", "Si", "Si", "Si", "Si", "C", "C", "C", "C", "Si", "Si", "Si", "Si", "C", "C", "C", "C", "Si", "Si", "Si", "Si", "C", "C", "C", "C", "Si", "Si", "Si", "Si", "C", "C", "C", "C", "Si", "Si", "Si", "Si", "Si", "Si", "Pt", "Pt", "Pt", "Pt", "Si", "Si", "Pt", "Si", "Si", "Pt", "Pt", "Si", "Si", "Pt", "Pt", "Si", "Si", "Pt"], "cartesian_positions_angstrom": [[-2.804, 1.125, -14.1], [-4.887, 3.789, -14.1], [-0.986, 4.701, -13.992], [-0.553, 2.037, -13.993], [-3.475, 4.861, -12.478], [-4.215, 2.197, -12.478], [-5.743, 0.333, -12.207], [-1.947, 2.997, -12.206], [-6.15, 0.027, -10.408], [-1.54, 2.69, -10.407], [-3.072, 5.311, -10.337], [-4.617, 2.649, -10.338], [-4.6, 4.426, -9.775], [-3.09, 1.762, -9.776], [-6.15, 1.804, -9.777], [-1.538, 4.468, -9.776], [-1.53, 4.442, -7.878], [-0.011, 1.783, -7.879], [-3.068, 1.768, -7.873], [-4.618, 4.437, -7.873], [-4.618, 0.887, -7.254], [-3.074, 3.546, -7.253], [-1.536, 0.886, -7.242], [-6.151, 3.554, -7.242], [-6.153, 3.551, -5.346], [-1.536, 0.885, -5.346], [-3.074, 3.549, -5.352], [-4.616, 0.887, -5.353], [-4.612, 4.439, -4.729], [-6.151, 1.776, -4.726], [-1.539, 4.439, -4.726], [-3.076, 1.773, -4.729], [-4.614, 4.44, -2.836], [-6.152, 1.776, -2.836], [-1.538, 4.44, -2.836], [-3.076, 1.776, -2.836], [-3.076, 5.327, -2.205], [-4.614, 2.664, -2.205], [0.0, 0.0, -2.205], [-1.538, 2.664, -2.205], [-3.076, 5.327, -0.312], [-4.614, 2.664, -0.312], [0.0, 0.0, -0.312], [-1.538, 2.664, -0.312], [-4.614, 4.44, 0.312], [-6.152, 1.776, 0.312], [-1.538, 4.44, 0.312], [-3.076, 1.776, 0.312], [-4.614, 4.44, 2.199], [-6.152, 1.776, 2.199], [-1.538, 4.44, 2.199], [-3.076, 1.776, 2.199], [-6.152, 3.552, 2.83], [-1.538, 0.888, 2.83], [-3.076, 3.552, 2.83], [-4.614, 0.888, 2.83], [-6.153, 3.556, 4.728], [-1.538, 0.888, 4.728], [-3.076, 3.55, 4.727], [-4.613, 0.892, 4.727], [-4.612, 4.444, 5.346], [-6.153, 1.78, 5.346], [-1.542, 4.44, 5.353], [-3.073, 1.776, 5.354], [-6.154, 1.782, 7.234], [-4.613, 4.443, 7.234], [-1.544, 4.445, 7.251], [-3.069, 1.78, 7.252], [-6.148, 5.334, 7.86], [-4.617, 2.669, 7.86], [-1.528, 2.671, 7.884], [-3.087, 5.332, 7.884], [-6.15, 5.334, 9.738], [-4.617, 2.668, 9.738], [-1.518, 2.673, 9.811], [-3.1, 5.335, 9.811], [-1.536, 4.471, 10.383], [-3.079, 1.805, 10.383], [-4.645, 4.419, 10.436], [-6.124, 1.757, 10.436], [-1.137, 4.927, 12.659], [-3.476, 2.263, 12.658], [-5.761, 1.426, 12.83], [-5.004, 4.09, 12.83], [-2.042, 1.304, 14.444], [-2.572, 3.967, 14.446], [-0.308, 3.059, 14.468], [-4.305, 0.394, 14.468], [-5.744, 1.342, 16.255], [-3.33, 2.3, 16.297], [-1.283, 4.964, 16.298], [-5.021, 4.005, 16.258], [-1.957, 1.389, 18.11], [-4.366, 0.402, 18.076], [-0.247, 3.066, 18.077], [-2.656, 4.053, 18.112], [-5.735, 1.342, 19.888], [-3.329, 2.306, 19.93], [-1.285, 4.97, 19.931], [-5.03, 4.006, 19.89]]}}, {"contact_face": "(100)", "contact_strains_percent": [3.4, -1.7], "area_angstrom2": 65.5, "formula": "C72Pt30Si104", "electron_barrier_eV": 1.91, "hole_barrier_eV": 1.23, "interface_energy_J_per_m2": 1.54, "rough_electron_barrier_at_the_opposite_face_eV": 0.9, "k_mesh": [4, 4, 1], "largest_force_eV_per_angstrom": 0.058, "relaxation_settled": true, "thickest_mixed_layer_angstrom": 0.0, "contact_atoms": 54, "contact_atoms_over_3.6_angstrom_from_the_semiconductors": 35, "structure_from_the_learned_potential": {"lattice_angstrom": [[6.152, 0.0, 0.0], [0.0, 10.655, 0.0], [1.634, -0.088, 37.726]], "species": ["Pt", "Pt", "Pt", "Pt", "Pt", "Pt", "Si", "Si", "Si", "Si", "Si", "Si", "Pt", "Pt", "Pt", "Pt", "Pt", "Pt", "Si", "Si", "Si", "Si", "Si", "Si", "Si", "Si", "C", "C", "C", "C", "C", "C", "C", "C", "Si", "Si", "Si", "Si", "Si", "Si", "Si", "Si", "C", "C", "C", "C", "C", "C", "C", "C", "Si", "Si", "Si", "Si", "Si", "Si", "Si", "Si", "C", "C", "C", "C", "C", "C", "C", "C", "Si", "Si", "Si", "Si", "Si", "Si", "Si", "Si", "C", "C", "C", "C", "C", "C", "C", "C", "Si", "Si", "Si", "Si", "Si", "Si", "Si", "Si", "C", "C", "C", "C", "C", "C", "C", "C", "Si", "Si", "Si", "Si", "Si", "Si", "Si", "Si", "C", "C", "C", "C", "C", "C", "C", "C", "Si", "Si", "Si", "Si", "Si", "Si", "Si", "Si", "C", "C", "C", "C", "C", "C", "C", "C", "Si", "Si", "Si", "Si", "Si", "Si", "Si", "Si", "C", "C", "C", "C", "C", "C", "C", "C", "Si", "Si", "Si", "Si", "Si", "Si", "Si", "Si", "C", "C", "C", "C", "C", "C", "C", "C", "Si", "Si", "Si", "Si", "Si", "Si", "Si", "Si", "Pt", "Pt", "Pt", "Pt", "Pt", "Pt", "Si", "Si", "Si", "Si", "Si", "Si", "Pt", "Pt", "Pt", "Pt", "Pt", "Pt", "Si", "Si", "Si", "Si", "Si", "Si", "Pt", "Pt", "Pt", "Pt", "Pt", "Pt", "Si", "Si", "Si", "Si", "Si", "Si"], "cartesian_positions_angstrom": [[5.829, 0.149, -16.936], [3.315, 5.511, -16.914], [3.339, 1.949, -16.76], [3.318, 9.017, -16.683], [5.728, 3.703, -16.705], [5.74, 7.387, -16.662], [0.826, 5.506, -15.854], [1.075, 1.976, -15.834], [1.041, 9.042, -15.634], [4.298, 0.074, -15.035], [4.022, 3.68, -14.995], [4.017, 7.087, -14.922], [0.429, 0.288, -14.296], [2.5, 5.405, -14.248], [2.874, 1.699, -13.868], [0.072, 6.934, -13.815], [2.841, 8.963, -13.8], [0.164, 3.349, -13.732], [4.752, 8.273, -12.354], [5.721, 5.205, -12.308], [4.473, 2.814, -12.311], [1.178, 8.328, -12.259], [3.52, 0.02, -12.242], [1.878, 3.056, -12.18], [5.901, 10.41, -12.154], [3.336, 5.009, -12.126], [4.583, 7.98, -10.462], [6.141, 5.298, -10.434], [1.498, 8.0, -10.433], [4.633, 2.634, -10.409], [3.081, 10.642, -10.398], [1.57, 2.672, -10.382], [0.008, 0.006, -10.317], [3.077, 5.33, -10.307], [3.054, 7.114, -9.808], [6.122, 7.087, -9.81], [0.021, 1.78, -9.776], [3.096, 1.762, -9.757], [1.543, 9.771, -9.757], [1.531, 4.451, -9.745], [4.614, 9.753, -9.731], [4.62, 4.42, -9.723], [6.138, 7.097, -7.912], [3.064, 7.116, -7.905], [0.01, 1.781, -7.883], [3.084, 1.772, -7.877], [1.545, 9.763, -7.875], [1.527, 4.44, -7.867], [4.612, 9.757, -7.862], [4.617, 4.428, -7.856], [1.531, 6.22, -7.254], [4.602, 6.218, -7.254], [0.003, 8.87, -7.247], [4.623, 0.886, -7.239], [1.543, 0.885, -7.24], [3.071, 3.549, -7.234], [3.074, 8.876, -7.232], [0.002, 3.547, -7.224], [3.076, 8.876, -5.346], [0.002, 8.875, -5.356], [4.618, 0.887, -5.35], [3.074, 3.55, -5.348], [1.54, 0.886, -5.35], [0.0, 3.55, -5.341], [4.61, 6.218, -5.359], [1.535, 6.218, -5.359], [4.615, 9.764, -4.723], [1.538, 9.764, -4.722], [0.002, 1.774, -4.719], [4.612, 4.441, -4.722], [3.077, 1.774, -4.722], [1.538, 4.441, -4.721], [-0.002, 7.102, -4.725], [3.073, 7.102, -4.722], [4.614, 9.767, -2.836], [1.538, 9.767, -2.836], [0.0, 1.776, -2.836], [4.614, 4.44, -2.836], [3.076, 1.776, -2.836], [1.538, 4.44, -2.836], [0.0, 7.103, -2.836], [3.076, 7.103, -2.836], [0.0, 0.0, -2.205], [3.076, 0.0, -2.205], [1.538, 2.664, -2.205], [0.0, 5.327, -2.205], [4.614, 2.664, -2.205], [3.076, 5.327, -2.205], [1.538, 7.991, -2.205], [4.614, 7.991, -2.205], [0.0, 0.0, -0.312], [3.076, 0.0, -0.312], [1.538, 2.664, -0.312], [0.0, 5.327, -0.312], [4.614, 2.664, -0.312], [3.076, 5.327, -0.312], [1.538, 7.991, -0.312], [4.614, 7.991, -0.312], [4.614, 9.767, 0.312], [1.538, 9.767, 0.312], [0.0, 1.776, 0.312], [4.614, 4.44, 0.312], [3.076, 1.776, 0.312], [1.538, 4.44, 0.312], [0.0, 7.103, 0.312], [3.076, 7.103, 0.312], [4.614, 9.767, 2.199], [1.538, 9.767, 2.199], [0.0, 1.776, 2.199], [4.614, 4.44, 2.199], [3.076, 1.776, 2.199], [1.538, 4.44, 2.199], [0.0, 7.103, 2.199], [3.076, 7.103, 2.199], [3.076, 8.879, 2.83], [0.0, 8.879, 2.83], [4.614, 0.888, 2.83], [3.076, 3.552, 2.83], [1.538, 0.888, 2.83], [0.0, 3.552, 2.83], [4.614, 6.215, 2.83], [1.538, 6.215, 2.83], [3.074, 8.883, 4.726], [0.0, 8.878, 4.724], [4.613, 0.884, 4.727], [3.079, 3.556, 4.725], [1.536, 0.896, 4.723], [-0.002, 3.55, 4.724], [4.618, 6.222, 4.724], [1.541, 6.215, 4.73], [4.615, 9.76, 5.355], [1.532, 9.776, 5.344], [-0.005, 1.774, 5.352], [4.618, 4.447, 5.348], [3.078, 1.78, 5.348], [1.535, 4.435, 5.351], [0.004, 7.103, 5.357], [3.08, 7.108, 5.35], [1.529, 9.79, 7.229], [3.084, 1.783, 7.235], [4.618, 4.462, 7.234], [1.531, 4.42, 7.239], [3.08, 7.11, 7.24], [6.138, 1.773, 7.245], [4.616, 9.744, 7.247], [0.015, 7.102, 7.252], [3.084, 10.656, 7.849], [3.061, 5.328, 7.852], [1.548, 8.02, 7.853], [4.614, 2.694, 7.865], [1.531, 2.638, 7.875], [6.131, 10.654, 7.888], [0.014, 5.328, 7.891], [4.628, 7.966, 7.904], [3.1, 0.008, 9.715], [3.027, 5.329, 9.718], [1.567, 8.079, 9.728], [4.608, 2.744, 9.762], [1.522, 2.588, 9.782], [6.092, 10.65, 9.806], [0.04, 5.321, 9.805], [4.65, 7.913, 9.844], [3.116, 1.76, 10.395], [1.552, 9.866, 10.413], [6.075, 1.772, 10.427], [1.557, 4.361, 10.422], [3.025, 7.078, 10.431], [4.565, 9.71, 10.442], [4.58, 4.543, 10.436], [0.141, 7.092, 10.453], [1.701, 7.112, 12.558], [4.058, 1.759, 12.615], [1.732, 10.56, 12.701], [4.184, 9.026, 12.718], [4.181, 5.291, 12.696], [1.728, 3.724, 12.715], [0.326, 1.806, 13.085], [0.267, 5.397, 13.32], [0.291, 8.874, 13.352], [3.527, 7.147, 14.228], [3.614, 3.551, 14.242], [3.598, 0.059, 14.286], [5.076, 1.815, 15.24], [4.979, 8.888, 15.405], [1.27, 7.157, 15.372], [4.988, 5.39, 15.384], [1.344, 0.036, 15.434], [1.347, 3.57, 15.44], [2.661, 8.887, 16.351], [2.695, 1.806, 16.323], [2.641, 5.378, 16.313], [5.713, 0.013, 17.076], [5.708, 3.566, 17.061], [5.707, 7.118, 17.112], [4.334, 8.88, 18.171], [4.352, 1.774, 18.079], [4.305, 5.317, 18.094], [1.897, -0.002, 18.134], [1.878, 3.543, 18.195], [1.871, 7.097, 18.186], [0.493, 8.891, 19.181], [0.49, 1.792, 19.138], [0.497, 5.335, 19.143], [3.635, 0.03, 19.91], [3.578, 3.597, 19.904], [3.531, 7.177, 19.952]]}, "structure_relaxed_in_r2scan": {"lattice_angstrom": [[6.152, 0.0, 0.0], [0.0, 10.655, 0.0], [1.638, -0.069, 37.735]], "species": ["Pt", "Pt", "Pt", "Pt", "Pt", "Pt", "Si", "Si", "Si", "Si", "Si", "Si", "Pt", "Pt", "Pt", "Pt", "Pt", "Pt", "Si", "Si", "Si", "Si", "Si", "Si", "Si", "Si", "C", "C", "C", "C", "C", "C", "C", "C", "Si", "Si", "Si", "Si", "Si", "Si", "Si", "Si", "C", "C", "C", "C", "C", "C", "C", "C", "Si", "Si", "Si", "Si", "Si", "Si", "Si", "Si", "C", "C", "C", "C", "C", "C", "C", "C", "Si", "Si", "Si", "Si", "Si", "Si", "Si", "Si", "C", "C", "C", "C", "C", "C", "C", "C", "Si", "Si", "Si", "Si", "Si", "Si", "Si", "Si", "C", "C", "C", "C", "C", "C", "C", "C", "Si", "Si", "Si", "Si", "Si", "Si", "Si", "Si", "C", "C", "C", "C", "C", "C", "C", "C", "Si", "Si", "Si", "Si", "Si", "Si", "Si", "Si", "C", "C", "C", "C", "C", "C", "C", "C", "Si", "Si", "Si", "Si", "Si", "Si", "Si", "Si", "C", "C", "C", "C", "C", "C", "C", "C", "Si", "Si", "Si", "Si", "Si", "Si", "Si", "Si", "C", "C", "C", "C", "C", "C", "C", "C", "Si", "Si", "Si", "Si", "Si", "Si", "Si", "Si", "Pt", "Pt", "Pt", "Pt", "Pt", "Pt", "Si", "Si", "Si", "Si", "Si", "Si", "Pt", "Pt", "Pt", "Pt", "Pt", "Pt", "Si", "Si", "Si", "Si", "Si", "Si", "Pt", "Pt", "Pt", "Pt", "Pt", "Pt", "Si", "Si", "Si", "Si", "Si", "Si"], "cartesian_positions_angstrom": [[5.822, 0.151, -16.911], [3.35, 5.522, -16.939], [3.384, 1.921, -16.718], [3.392, 9.079, -16.681], [5.737, 3.709, -16.676], [5.804, 7.467, -16.644], [0.82, 5.524, -15.836], [1.108, 1.974, -15.827], [1.115, 9.107, -15.629], [4.31, 0.031, -15.011], [3.998, 3.683, -15.005], [4.097, 7.058, -14.975], [0.42, 0.334, -14.274], [2.542, 5.451, -14.267], [2.923, 1.654, -13.808], [0.116, 6.935, -13.803], [2.863, 8.805, -13.78], [0.173, 3.422, -13.727], [4.76, 8.243, -12.354], [5.73, 5.238, -12.296], [4.484, 2.841, -12.343], [1.169, 8.354, -12.236], [3.472, -0.056, -12.251], [1.884, 3.048, -12.221], [5.878, 10.403, -12.15], [3.346, 5.032, -12.134], [4.592, 7.987, -10.448], [6.14, 5.309, -10.423], [1.492, 8.007, -10.416], [4.629, 2.647, -10.432], [3.074, 10.642, -10.395], [1.574, 2.68, -10.406], [0.001, 0.005, -10.316], [3.067, 5.333, -10.312], [3.052, 7.117, -9.812], [6.121, 7.089, -9.793], [0.018, 1.785, -9.799], [3.095, 1.768, -9.775], [1.535, 9.774, -9.745], [1.528, 4.45, -9.746], [4.607, 9.758, -9.725], [4.615, 4.427, -9.729], [6.137, 7.1, -7.9], [3.062, 7.116, -7.903], [0.009, 1.786, -7.895], [3.084, 1.773, -7.888], [1.543, 9.765, -7.866], [1.525, 4.44, -7.867], [4.608, 9.757, -7.857], [4.614, 4.429, -7.859], [1.53, 6.219, -7.253], [4.599, 6.218, -7.253], [0.001, 8.872, -7.241], [4.623, 0.89, -7.247], [1.54, 0.889, -7.246], [3.069, 3.547, -7.241], [3.07, 8.873, -7.229], [-0.0, 3.546, -7.228], [3.075, 8.875, -5.344], [0.0, 8.874, -5.352], [4.617, 0.886, -5.354], [3.072, 3.548, -5.352], [1.539, 0.886, -5.353], [-0.001, 3.548, -5.343], [4.608, 6.214, -5.358], [1.534, 6.215, -5.358], [4.614, 9.765, -4.722], [1.538, 9.765, -4.721], [0.001, 1.774, -4.719], [4.611, 4.438, -4.722], [3.077, 1.774, -4.722], [1.536, 4.439, -4.721], [-0.003, 7.101, -4.723], [3.072, 7.102, -4.72], [4.614, 9.767, -2.836], [1.538, 9.767, -2.836], [0.0, 1.776, -2.836], [4.614, 4.44, -2.836], [3.076, 1.776, -2.836], [1.538, 4.44, -2.836], [0.0, 7.103, -2.836], [3.076, 7.103, -2.836], [0.0, 0.0, -2.205], [3.076, 0.0, -2.205], [1.538, 2.664, -2.205], [0.0, 5.327, -2.205], [4.614, 2.664, -2.205], [3.076, 5.327, -2.205], [1.538, 7.991, -2.205], [4.614, 7.991, -2.205], [0.0, 0.0, -0.312], [3.076, 0.0, -0.312], [1.538, 2.664, -0.312], [0.0, 5.327, -0.312], [4.614, 2.664, -0.312], [3.076, 5.327, -0.312], [1.538, 7.991, -0.312], [4.614, 7.991, -0.312], [4.614, 9.767, 0.312], [1.538, 9.767, 0.312], [0.0, 1.776, 0.312], [4.614, 4.44, 0.312], [3.076, 1.776, 0.312], [1.538, 4.44, 0.312], [0.0, 7.103, 0.312], [3.076, 7.103, 0.312], [4.614, 9.767, 2.199], [1.538, 9.767, 2.199], [0.0, 1.776, 2.199], [4.614, 4.44, 2.199], [3.076, 1.776, 2.199], [1.538, 4.44, 2.199], [0.0, 7.103, 2.199], [3.076, 7.103, 2.199], [3.076, 8.879, 2.83], [0.0, 8.879, 2.83], [4.614, 0.888, 2.83], [3.076, 3.552, 2.83], [1.538, 0.888, 2.83], [0.0, 3.552, 2.83], [4.614, 6.215, 2.83], [1.538, 6.215, 2.83], [3.068, 8.88, 4.72], [-0.003, 8.876, 4.719], [4.61, 0.88, 4.722], [3.076, 3.555, 4.719], [1.534, 0.896, 4.718], [-0.007, 3.55, 4.719], [4.611, 6.22, 4.722], [1.536, 6.214, 4.725], [4.61, 9.756, 5.354], [1.529, 9.778, 5.344], [-0.01, 1.776, 5.351], [4.612, 4.448, 5.354], [3.076, 1.781, 5.346], [1.531, 4.435, 5.35], [-0.002, 7.103, 5.358], [3.073, 7.109, 5.355], [1.52, 9.795, 7.22], [3.082, 1.785, 7.227], [4.61, 4.463, 7.238], [1.526, 4.425, 7.231], [3.068, 7.113, 7.243], [6.13, 1.777, 7.237], [4.604, 9.744, 7.242], [0.005, 7.104, 7.248], [3.074, 10.662, 7.847], [3.051, 5.332, 7.863], [1.535, 8.03, 7.856], [4.608, 2.697, 7.876], [1.529, 2.643, 7.862], [6.119, 10.658, 7.88], [0.008, 5.329, 7.894], [4.616, 7.965, 7.906], [3.087, 0.014, 9.716], [3.015, 5.33, 9.731], [1.549, 8.091, 9.733], [4.608, 2.743, 9.788], [1.527, 2.599, 9.751], [6.082, 10.656, 9.784], [0.031, 5.322, 9.798], [4.63, 7.916, 9.851], [3.096, 1.768, 10.396], [1.529, 9.871, 10.401], [6.104, 1.775, 10.407], [1.541, 4.358, 10.422], [2.996, 7.084, 10.442], [4.556, 9.723, 10.426], [4.575, 4.543, 10.44], [0.124, 7.093, 10.439], [1.741, 7.06, 12.62], [3.951, 1.782, 12.65], [1.726, 10.546, 12.707], [4.183, 8.977, 12.675], [4.207, 5.267, 12.708], [1.725, 3.707, 12.735], [0.279, 1.793, 12.927], [0.269, 5.36, 13.321], [0.305, 8.844, 13.284], [3.549, 7.11, 14.252], [3.608, 3.571, 14.265], [3.653, 0.02, 14.232], [5.122, 1.822, 15.174], [5.035, 8.872, 15.36], [1.31, 7.149, 15.411], [5.003, 5.387, 15.4], [1.43, 0.039, 15.449], [1.395, 3.575, 15.49], [2.706, 8.883, 16.324], [2.738, 1.805, 16.287], [2.674, 5.375, 16.338], [5.765, -0.026, 17.038], [5.744, 3.515, 17.07], [5.75, 7.09, 17.138], [4.36, 8.825, 18.124], [4.385, 1.698, 18.023], [4.364, 5.241, 18.096], [1.957, -0.042, 18.167], [1.933, 3.506, 18.254], [1.951, 7.044, 18.2], [0.546, 8.886, 19.174], [0.513, 1.763, 19.149], [0.571, 5.32, 19.174], [3.68, 0.046, 19.905], [3.65, 3.579, 19.934], [3.602, 7.233, 19.958]]}}], "run_times": ["structure search with the learned potential PET-MAD, 2 runs (100 to 206 atoms): 405 to 1,292 s each on 16 vCPUs (AMD EPYC, Intel Xeon).", "r²SCAN relaxation in our DFT code, 2 runs (100 to 206 atoms): 126 to 246 s each on 16 vCPUs (AMD EPYC, Intel Xeon).", "r²SCAN single point in our DFT code (100 atoms): 112 s on 16 vCPUs (AMD EPYC).", "r²SCAN single point in our DFT code (206 atoms): 313 s on 16 vCPUs (AMD EPYC)."]}